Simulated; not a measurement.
{"formula": "NiHfTe", "space_group": "Cmcm", "property": "orbital make-up of the electronic states", "method": {"name": "r²SCAN+rVV10, with Löwdin's projections of the states", "program": "our DFT code", "known_error": "In our tests on 61 crystals, our DFT code and VASP agreed within 0.05 eV on a centre and 1 point on a share nine times in ten, but another choice of orbitals often changes a share by 10 to 60% of itself, and typically moves a centre by 0.1 eV, or by 0.3 for an early metal's d and 0.7 for a metal's p."}, "notes": ["Our DFT code projects the states on free atoms' orbitals, made orthogonal by Löwdin's method, and our own script averages over energy, so counts and shares are approximate.", "A shell's centre is the mean energy of the middle 80% of its filled states, over all its element's atoms, and its marks are the means around their 10% and 90% points. Its count includes its share of the bonds, so a formally empty shell has one too.", "Energies are from the Fermi level, and states are counted down to −12 eV, or −17 for Hf 5d, Te 5s and Te 5p. A shell may have gaps between its marks, so its centre is a mean and needn't be a level. Weight in a distant band can pull a mark far out, and the centre too.", "Densities of states are of both spins, and are converged to about 5%, except beside narrow peaks and in dips. Those at the Fermi level are averaged over about 0.1 eV, so beside a steep edge they take in its tail.", "The rest of the states lies in shells that aren't named, such as most elements' outer s, or in no orbital, as between the atoms. Most metals' empty p shells aren't projected on, so their neighbours' counts and shares take in part of that weight.", "These states are calculated without spin–orbit coupling, which would split Hf 5d and Te 5p."], "values": {"filled_shells": {"Ni 3d": {"electrons_per_atom": 8.8, "centre_eV": -2.4, "lower_mark_eV": -3.8, "upper_mark_eV": -0.9}, "Hf 5d": {"electrons_per_atom": 3.1, "centre_eV": -2.84, "lower_mark_eV": -6.2, "upper_mark_eV": -0.4}, "Te 5s": {"electrons_per_atom": 1.8, "centre_eV": -11.67, "lower_mark_eV": -12.8, "upper_mark_eV": -6.6}, "Te 5p": {"electrons_per_atom": 4.3, "centre_eV": -3.43, "lower_mark_eV": -5.6, "upper_mark_eV": -1.0}}, "states_at_the_fermi_level_per_eV_per_atom": 0.51, "mean_states_per_eV_per_atom_in_ranges_from_the_fermi_level": {"−1.5 to 0 eV": 0.77, "−0.3 to 0 eV": 0.62, "0 to 0.3 eV": 0.47, "0 to 1.5 eV": 0.49}, "shares_at_the_fermi_level_percent": {"Hf 5d": 47, "Te 5p": 22, "Ni 3d": 21, "Te 5s": 1, "the rest": 9}, "states_at_the_fermi_level_per_eV_per_atom_of_its_element": {"Ni 3d": 0.32, "Hf 5d": 0.71, "Te 5s": 0.012, "Te 5p": 0.34}}, "structure": {"cell": {"a": 3.351, "b": 19.064, "c": 3.963}, "sites": [["Ni", "4c", 0, 0.0345, 0.25], ["Hf", "4c", 0, 0.4268, 0.25], ["Te", "4c", 0, 0.166, 0.25]], "relaxed_in": "r²SCAN+rVV10", "starting_structure": "a calculated one from the Alexandria database"}, "ground_state": {"method": "r²SCAN+rVV10", "program": "our DFT code", "energy_above_hull_meV_per_atom": 108, "magnetic_order": "none"}, "notes_on_the_results": {"notes": ["Within 1.5 eV of the Fermi level the density of states, per eV and atom and averaged over about 0.1 eV, is highest (1.03) at +0.95 eV. It stays above half of that from +0.78 to +1.13 eV. Within 1.5 eV of the Fermi level it is lowest (0.10) at +1.25 eV."]}, "run_times": {"this_property": ["Our DFT code, r²SCAN+rVV10 single point with density of states (6 atoms, 1,089 k-points, 6,800-point k-mesh for the density of states): 36 s on 16 vCPUs (AMD EPYC)."]}}